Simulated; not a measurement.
{"title": "Infrared bands before and after a step. First ligand exchange, on α-cristobalite SiO₂(101) with 4.9 single silanols per nm²: SiH₃(NiPr₂) binds at O–H and loses NiPr₂ as HNiPr₂", "sort": "first ligand exchange", "process": "Steps of this sort occur in a precursor's half-cycle of atomic layer deposition. These molecules and this surface are one of many combinations that were calculated for comparison, and need not be a working process.", "equation": "O–H* + SiH₃(NiPr₂) → O–SiH₃* + HNiPr₂", "notation": "A star marks what is bound to the surface. NiPr₂ is diisopropylamido.", "surface": "α-cristobalite SiO₂(101) with 4.9 single silanols per nm²", "molecules": ["SiH₃(NiPr₂), (diisopropylamino)silane (DIPAS)", "HNiPr₂, diisopropylamine"], "series": [{"series": "on several surfaces: SiH₃(NiPr₂) binds at X–H and loses NiPr₂ as HNiPr₂", "what_changes": "the surface", "here": "α-cristobalite SiO₂(101) with 4.9 single silanols per nm²"}, {"series": "on α-cristobalite SiO₂(101) with 4.9 single silanols per nm²: SiH₃L binds at O–H and loses L as HL", "what_changes": "the ligand L", "here": "NiPr₂"}, {"series": "on α-cristobalite SiO₂(101) with 4.9 single silanols per nm²: SiH₃(NiPr₂) binds at O–H and loses L as HL", "what_changes": "which ligand L reacts", "here": "NiPr₂"}], "method": {"structures": "The slab was cut from the bulk crystal, with two sheets of tetrahedra. Its lowest layers are held at the bulk's places, and their cut bonds are capped with H. Its top was annealed with the learned potential PET-MAD-S 1.6, and r²SCAN+rVV10 then chose among several forms. The cell has r²SCAN+rVV10's own lattice constants. A learned potential (or in a few steps a rule) proposed the step's product, and r²SCAN+rVV10 in our DFT code relaxed it and the surface before the step. Lower forms may exist. The periodic cell is 12.86 by 12.86 Å at 99°, with about 10 Å of vacuum along z. For this record each method relaxed all but the 40 held atoms again, in that same cell, by our quasi-Newton optimiser on VASP's forces, to 0.015 eV/Å unless a doubt says otherwise.", "dft": "Plane-wave PAW DFT in VASP 6.6.1, with a cutoff of 520 eV, the Γ point alone, Gaussian smearing of 0.01 eV, a dipole correction, and no spin unless a note says so. A value is r²SCAN+rVV10's unless it names another method.", "vibrations": "Each method's force constants are from central differences of its forces, at ±0.03 Å, or ±0.015 Å for an H on C, N, O, F or another H. Only the atoms whose positions are listed move: the added and the reacting groups, some other groups whose bond to H the step stretches, shortens or turns, and some of the atoms that hold them. The others are held in place, and atoms that a translation of the slab relates share their constants.", "bands": "A band gathers nearby modes with one assignment, and gives their summed intensity and their mean wavenumber, weighted by the intensities of r²SCAN+rVV10's modes. Another method's modes, and those with every moving H replaced by D, are matched by overlap, and left out where that is poor. Modes under 300 cm⁻¹ aren't given, nor the slab's own, nor most that are dark because like groups move out of phase. A band's coupling is the kinetic energy that the held neighbours would have as free masses, as a share of its own. It's stated from 4%, where the band is less sure, and the band is left out from 8%, or from 30% for a ligand's own motion. Some that are given still lie among the slab's own phonons, and would mix with them.", "assignments": "Our code makes the assignments, by each bond's share of the potential energy and the bends' kinetic energies. Shares are rough for bends, and for bonds in a ring or a bridge, so a name with a share under half is unsure too. “On” lists a group's bonded neighbours, and a dash says nothing of a bond's order. Symmetric and antisymmetric compare a bridge's bonds to like atoms, and otherwise the like bonds of the atom that is named first. A group is called hydrogen-bonded if its H points towards a C, N, O or F within 2.2 Å, and weakly so within 2.6 Å. Those limits are 2.3 and 2.9 Å for a heavier chalcogen or halogen, and 1.8 and 2.05 Å for a hydride. A force constant is the Cartesian one between the bond's two atoms, along the bond, and not a valence one.", "intensities": "An intensity is the usual double-harmonic one, per mole of cells, for only the named directions of the field. The normal one is from the slope of the whole cell's dipole, so it includes the slab's screening, and is that for a field in the vacuum. That slope is found from the forces in fields of ±0.1 V/Å in PBEsol, and otherwise from the displacements. The in-plane one sums both directions, from PBEsol's Born charges by perturbation theory, with no dipole correction. These are rough on so few k-points, and what their sum misses zero by is taken off the slab's own heavy atoms. ", "anharmonicity": "“With anharmonicity” is an estimate for stretches of H, which takes each bond as a Morse oscillator whose exponent is from DFT's forces at ±0.06 Å, with one exponent for all of a carbon's H. It's rough for hydrogen-bonded groups."}, "known_errors": ["Against 27 measured bands of groups on oxides and nitrides, mostly as powders or films, r²SCAN+rVV10's wavenumbers (with anharmonicity for stretches of H, and otherwise harmonic) are a median 1.5% off, or 27 cm⁻¹, with 11 too high. 25 are within 6%, and the worst is 9% off. Of 24 differences of 20 cm⁻¹ or more between like bands, 19 have the right sign, and their median error is 60%. 2 more measured bands couldn't be matched with a calculated one. 1 hadn't finished, and couldn't turn the verdict. That missed our marks, which were a median of 2.5%, nine in ten within 6%, four signs in five, and differences to 50%.", "Intensities weren't checked on surfaces. In 21 measured bands of 8 small gases, r²SCAN+rVV10's are a median 18% off, and lie between 0.7 and 1.6 times the measured ones, which are themselves unsure by 10 to 20%.", "On 10 structures, letting one more shell of atoms move moved the bands above 1200 cm⁻¹ by a median of under 0.1% (at most 0.9%), and moved or split the lower ones by a median 0.7% (at most 7.4%). The former's intensities of over 10 km/mol changed by a median of under 1% (at most 87%).", "On 10 structures, a cutoff of 800 eV with finer grids (or on a metal a finer k-mesh and semicore shells) moved the bands above 1200 cm⁻¹ by a median 0.4% (at most 0.9%), and moved or split the lower ones by a median 0.2% (at most 2.1%). The former's intensities of over 10 km/mol changed by a median 3% (at most 25%).", "Wavenumbers are unscaled, and are for this one structure at rest, with its periodic images moving in phase. Overtones, Fermi resonances, line widths, temperature, other conformers and sites, and coupling to groups that are held are all left out."], "before_the_step": {"moving_atoms": "Si₃H₃O₃", "modes_given": "9 of 27", "bands": [{"assignment": "O–H stretch of weakly hydrogen-bonded OH on Si", "at": "O105 O106", "modes": 2, "harmonic_per_cm": {"r²SCAN+rVV10": 3773, "rev-vdW-DF2": 3622, "PBEsol": 3588}, "with_anharmonicity_per_cm": 3582, "harmonic_with_D_per_cm": 2747, "normal_intensity_km_per_mol": {"r²SCAN+rVV10": 8.9, "rev-vdW-DF2": 6.0, "PBEsol": 3.4}, "bond_Å": {"r²SCAN+rVV10": 0.964, "rev-vdW-DF2": 0.976, "PBEsol": 0.979}, "force_constant_eV_per_Å2": 48.9, "hydrogen_bond": "2.55 Å from H to O"}, {"assignment": "O–H stretch of weakly hydrogen-bonded OH on Si", "at": "O98", "modes": 1, "harmonic_per_cm": {"r²SCAN+rVV10": 3697, "rev-vdW-DF2": 3540, "PBEsol": 3493}, "with_anharmonicity_per_cm": 3500, "harmonic_with_D_per_cm": 2693, "bond_Å": {"r²SCAN+rVV10": 0.968, "rev-vdW-DF2": 0.981, "PBEsol": 0.984}, "force_constant_eV_per_Å2": 47.1, "hydrogen_bond": "2.30 Å from H to O"}, {"assignment": "bend of OH on Si", "at": "O98", "share_percent": 61, "mixed_with": "Si–O stretch of OH on Si (21%); motion of the slab's own bonds (17%)", "modes": 1, "harmonic_per_cm": {"r²SCAN+rVV10": 983, "rev-vdW-DF2": 976, "PBEsol": 991}}, {"assignment": "Si–O stretch of OH on Si", "at": "O98 O105 O106", "share_percent": 51, "mixed_with": "bend of OH on Si (29%); motion of the slab's own bonds (20%)", "modes": 5, "harmonic_per_cm": {"r²SCAN+rVV10": 915, "rev-vdW-DF2": 894, "PBEsol": 905}, "range_per_cm": [891, 957], "harmonic_with_D_per_cm": 873, "bond_Å": {"r²SCAN+rVV10": 1.63, "rev-vdW-DF2": 1.644, "PBEsol": 1.641}, "force_constant_eV_per_Å2": 26.4}], "strongest_left_out_for_their_coupling": ["torsion of OH on Si"], "agreement": "rev-vdW-DF2's wavenumbers lie a mean 2.8% below r²SCAN+rVV10's, and it agrees on the order of 2 of 2 pairs of bands 20 to 200 cm⁻¹ apart. PBEsol's wavenumbers lie a mean 2.7% below r²SCAN+rVV10's, and it agrees on the order of 2 of 2 pairs of bands 20 to 200 cm⁻¹ apart."}, "after_the_step": {"moving_atoms": "Si₄H₅O₃", "modes_given": "15 of 36", "bands": [{"assignment": "O–H stretch of OH on Si", "at": "O106", "modes": 1, "harmonic_per_cm": {"r²SCAN+rVV10": 3806, "rev-vdW-DF2": 3676, "PBEsol": 3554}, "with_anharmonicity_per_cm": 3618, "harmonic_with_D_per_cm": 2772, "bond_Å": {"r²SCAN+rVV10": 0.962, "rev-vdW-DF2": 0.973, "PBEsol": 0.979}, "force_constant_eV_per_Å2": 49.5}, {"assignment": "O–H stretch of weakly hydrogen-bonded OH on Si", "at": "O105", "modes": 1, "harmonic_per_cm": {"r²SCAN+rVV10": 3771, "rev-vdW-DF2": 3617, "PBEsol": 3588}, "with_anharmonicity_per_cm": 3578, "harmonic_with_D_per_cm": 2747, "bond_Å": {"r²SCAN+rVV10": 0.964, "rev-vdW-DF2": 0.976, "PBEsol": 0.979}, "force_constant_eV_per_Å2": 49.2, "hydrogen_bond": "2.46 Å from H to O"}, {"assignment": "Si–H stretch of SiH₃ on O", "at": "Si113", "modes": 3, "harmonic_per_cm": {"r²SCAN+rVV10": 2225, "rev-vdW-DF2": 2162, "PBEsol": 2139}, "range_per_cm": [2217, 2240], "by_field_per_cm": {"normal": 2232, "in_plane": 2224}, "with_anharmonicity_per_cm": 2148, "harmonic_with_D_per_cm": 1600, "normal_intensity_km_per_mol": {"r²SCAN+rVV10": 37, "rev-vdW-DF2": 28, "PBEsol": 40}, "in_plane_intensity_km_per_mol": {"PBEsol": 370}, "bond_Å": {"r²SCAN+rVV10": 1.481, "rev-vdW-DF2": 1.491, "PBEsol": 1.497}, "force_constant_eV_per_Å2": 16.8}, {"assignment": "antisymmetric Si–O stretch of O on two Si", "at": "O98", "modes": 1, "harmonic_per_cm": {"r²SCAN+rVV10": 1154, "rev-vdW-DF2": 1088, "PBEsol": 1144}, "harmonic_with_D_per_cm": 1146, "bond_Å": {"r²SCAN+rVV10": 1.619, "rev-vdW-DF2": 1.638, "PBEsol": 1.625}, "force_constant_eV_per_Å2": 27.1}, {"assignment": "umbrella of SiH₃ on O", "at": "Si113", "modes": 1, "harmonic_per_cm": {"r²SCAN+rVV10": 996, "rev-vdW-DF2": 956, "PBEsol": 951}, "harmonic_with_D_per_cm": 775}, {"assignment": "Si–O stretch of OH on Si", "at": "O105", "share_percent": 70, "mixed_with": "motion of the slab's own bonds (21%)", "modes": 1, "harmonic_per_cm": {"r²SCAN+rVV10": 981, "rev-vdW-DF2": 954, "PBEsol": 962}, "harmonic_with_D_per_cm": 953, "bond_Å": {"r²SCAN+rVV10": 1.616, "rev-vdW-DF2": 1.631, "PBEsol": 1.628}, "force_constant_eV_per_Å2": 28.8}, {"assignment": "antisymmetric deformation of SiH₃ on O", "at": "Si113", "modes": 2, "harmonic_per_cm": {"r²SCAN+rVV10": 964, "rev-vdW-DF2": 926, "PBEsol": 912}, "range_per_cm": [961, 968], "harmonic_with_D_per_cm": 696}, {"assignment": "Si–O stretch of OH on Si", "at": "O106", "share_percent": 74, "mixed_with": "motion of the slab's own bonds (19%)", "modes": 1, "harmonic_per_cm": {"r²SCAN+rVV10": 940, "rev-vdW-DF2": 912, "PBEsol": 930}, "harmonic_with_D_per_cm": 920, "bond_Å": {"r²SCAN+rVV10": 1.629, "rev-vdW-DF2": 1.644, "PBEsol": 1.638}, "force_constant_eV_per_Å2": 26.5}, {"assignment": "bend of OH on Si", "at": "O105 O106", "share_percent": 64, "mixed_with": "Si–O stretch of OH on Si (18%)", "modes": 2, "harmonic_per_cm": {"r²SCAN+rVV10": 873, "rev-vdW-DF2": 863, "PBEsol": 873}, "range_per_cm": [863, 887], "by_field_per_cm": {"normal": 882, "in_plane": 867}}, {"assignment": "rock of SiH₃ on O", "at": "Si113", "share_percent": 65, "coupling_percent": 5, "modes": 2, "harmonic_per_cm": {"r²SCAN+rVV10": 745, "rev-vdW-DF2": 718, "PBEsol": 704}, "range_per_cm": [736, 750], "by_field_per_cm": {"normal": 736, "in_plane": 745}, "harmonic_with_D_per_cm": 560}], "strongest_left_out_for_their_coupling": ["torsion of OH on Si", "symmetric Si–O stretch of O on two Si"], "agreement": "rev-vdW-DF2's wavenumbers lie a mean 3.5% below r²SCAN+rVV10's, and it agrees on the order of 14 of 14 pairs of bands 20 to 200 cm⁻¹ apart. PBEsol's wavenumbers lie a mean 3.5% below r²SCAN+rVV10's, and it agrees on the order of 12 of 14 pairs of bands 20 to 200 cm⁻¹ apart."}, "difference_spectrum": {"about": "r²SCAN+rVV10's harmonic spectrum of the moving groups alone, after the step less before, for a field along the normal, with Gaussian lines 20 cm⁻¹ wide at half height. These are its largest peaks above 1060 cm⁻¹ that come from the bands given, each as the km/mol of one line of the same height. A band that only shifts makes a loss beside a gain, though one of the two can be too low or too weak to be listed. Gases aren't included. Nor are any groups that were held, whose intensities can change by as much or more, as an adsorbate screens or turns them.", "peaks": [{"per_cm": 3806, "mostly": "O–H stretch of OH on Si"}, {"per_cm": 3773, "loss": 6.8, "mostly": "O–H stretch of weakly hydrogen-bonded OH on Si"}, {"per_cm": 3697, "mostly": "O–H stretch of weakly hydrogen-bonded OH on Si"}, {"per_cm": 2239, "gain": 24, "mostly": "Si–H stretch of SiH₃ on O"}, {"per_cm": 2220, "gain": 14, "mostly": "Si–H stretch of SiH₃ on O"}, {"per_cm": 1154, "mostly": "antisymmetric Si–O stretch of O on two Si"}], "held_groups": "By PBEsol's forces in fields of ±0.1 V/Å, and with each bond as a local mode, the held bonds' stretches' summed normal intensity goes from 35 to 38 km/mol for 5 O–H."}, "notes": ["In rev-vdW-DF2's structure after the step, bonds point up to 35° away from their directions in r²SCAN+rVV10's (most of all Si113–H114), so the two methods' values are for different conformers.", "In PBEsol's structure after the step, bonds point up to 39° away from their directions in r²SCAN+rVV10's (most of all Si113–H115), so the two methods' values are for different conformers."], "run_times": ["r²SCAN+rVV10 relaxation in VASP, after a rough warm-up in PBEsol, 2 runs (112 to 115 atoms): 509 to 634 s each on 32 vCPUs (AMD EPYC).", "r²SCAN+rVV10 force constants and dipole derivatives by finite differences in VASP, after a rough warm-up in PBEsol, 10 runs (112 to 115 atoms): 931 to 3,809 s each on 32 vCPUs (AMD EPYC, Intel Xeon).", "rev-vdW-DF2 relaxation in VASP, after a rough warm-up in PBEsol, 2 runs (112 to 115 atoms): 1,349 to 3,991 s each on 16 vCPUs (AMD EPYC).", "rev-vdW-DF2 force constants and dipole derivatives by finite differences in VASP, after a rough warm-up in PBEsol, 9 runs (112 to 115 atoms): 891 to 5,835 s each on 16 vCPUs (AMD EPYC).", "PBEsol relaxation in VASP, after a rough warm-up in PBEsol, 2 runs (112 to 115 atoms): 649 to 2,438 s each on 16 vCPUs (AMD EPYC).", "PBEsol force constants and dipole derivatives by finite differences in VASP, after a rough warm-up in PBEsol, 9 runs (112 to 115 atoms): 343 to 2,951 s each on 16 vCPUs (AMD EPYC, Intel Xeon).", "PBEsol Born charges by perturbation theory in VASP, after a rough warm-up in PBEsol, 2 runs (112 to 115 atoms): 2,656 to 3,498 s each on 16 vCPUs (AMD EPYC, Intel Xeon).", "PBEsol forces in two fields along the normal in VASP, after a rough warm-up in PBEsol, 2 runs (112 to 115 atoms): 276 to 333 s each on 16 vCPUs (AMD EPYC, Intel Xeon)."]}